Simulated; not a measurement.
{"formula": "Rh3Pt4Cu2", "space_group": "C2/m", "property": "Bader charges", "method": {"name": "r²SCAN, with Bader's analysis of the density", "program": "our DFT code", "known_error": "In our tests on over 100 crystals, our DFT code's and VASP's mean charges of an element differed by 0.01 e in the median, and by about 0.3 e at most, in perchlorates, where our DFT code's match a calculation with all the electrons."}, "notes": ["Sites are numbered by element in the order of the structure's list, and are given only where an element's atoms differ by 0.05 e or more.", "A Bader charge is not an oxidation state: in a salt it's usually smaller, and in an alloy it also counts how the atoms share the space.", "Our own script averages the atoms' charges, and gives any maximum of the density on a bond between two like atoms of a non-metal or metalloid to those atoms.", "Electrons between the atoms, as in an electride, count as an atom's unless the density has a maximum there.", "The values leave out spin–orbit coupling."], "values": {"mean_charges_e": {"Rh": 0.12, "Pt": -0.29, "Cu": 0.38}, "charges_of_unlike_sites_e": {"Rh1": 0.17, "Rh2": 0.1}, "mean_basin_volumes_Å3": {"Rh": 13.9, "Pt": 16.1, "Cu": 10.1}}, "structure": {"cell": {"a": 8.533, "b": 3.813, "c": 8.155, "beta": 108.08}, "sites": [["Rh", "2a", 0, 0, 0], ["Rh", "4i", 0.3348, 0, 0.4504], ["Pt", "4i", 0.0017, 0, 0.3302], ["Pt", "4i", 0.3343, 0, 0.111], ["Cu", "4i", 0.3305, 0, 0.7767]], "relaxed_in": "r²SCAN", "starting_structure": "a calculated one from the Alexandria database"}, "ground_state": {"method": "r²SCAN", "program": "our DFT code", "energy_above_hull_meV_per_atom": 46, "magnetic_order": "none"}, "run_times": {"this_property": ["Our DFT code, r²SCAN single point with Bader charges (9 atoms, 768 k-points): 20 s on 16 vCPUs (AMD EPYC)."]}}